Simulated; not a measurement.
{"material": "amorphous SiO₂/largely crystalline HfO₂ with an oxide layer of 50% Dy and 50% Po", "family": "dipole layers between amorphous silica and largely crystalline hafnia", "design": {"dopant": "Dy", "codopant": "Po", "share": 50}, "added_cations_1e14_per_cm2": {"Dy": 3.63, "Po": 3.63}, "method": "Learned potentials made this structure. NEP89 quenched the two films, and PET-MAD relaxed them, and then, with every mass set to 25 u, melted the middle of the stack at 5000 K, held it at 3200 K for 4.5 ps, cooled it to 1400 K in 9 ps and then to 100 K, and relaxed it. r²SCAN in our DFT code at 500 eV (PAW, Γ point, dipole correction) then relaxed it for up to 12 steps, towards 0.12 eV/Å. Atoms tagged 0 stayed where the potentials put them, and those tagged 2 moved as one body. The undoped stacks' and crystalline oxides' values were calculated beforehand in our DFT code, with the same PAW files. A threshold shift is the vacuum step of a blank, which is the same stack with a layer of HfO₂, less this stack's. The learned potential is poor for open 4f shells, so it melted Y in place of Dy, and only the DFT relaxation tells the two apart. There Dy is trivalent, with its 4f electrons held in the core, so their levels are left out of the gap.", "check_against_measurements": "This method missed its check: for six elements, differences between mean shifts were 0.32 V off, where 0.25 was allowed and predicting no change gives 0.44. That supports a large change's direction, and not its size. The other quantities are unchecked. Measured with Dy alone, in other stacks: about −0.25 V from a 1 nm cap, of which an unknown share reached the interface (Van Elshocht et al., Journal of Vacuum Science and Technology B 27, 209, 2009). No measured shift was compared for Po.", "limits": "There is no silicon channel, gate metal or fixed charge, and the layer was put at the interface by hand. The potentials have no explicit long-range electrostatics. PET-MAD's energies favour large dipoles more than r²SCAN's do, so it probably exaggerates differences between layers. The slab's free faces can set its gap. The melt's height is fixed by an assumed volume for each oxide, which the added thickness mostly repeats.", "note": "This is one small glass. Its step scatters from glass to glass by 0.6 to 1.2 V, depending on the layer, so only the mean of many is a prediction. A state's shares are as our DFT code divides it among the atoms, and another division would give other shares.", "caution": "Some of these results are doubtful; see the notes after them.", "zero_of_the_shifts": "The blank only adds HfO₂ to HfO₂, which should shift nothing, yet its vacuum step lies 0.26 ± 0.05 V from that of the stack with no layer, for an unknown cause. So the zero of these shifts is unsure by about that much, and those from the blank were mostly more negative than the measured ones.", "threshold_shift_of_all_cells_V": {"mean": -0.681, "standard_error": 0.073, "cells": 126, "mean_from_the_stack_with_no_layer": -0.402}, "r2SCAN": {"vacuum_step_hafnia_less_silica_eV": -2.293, "slab_gap_eV": 2.638, "highest_filled_state_shares": {"O": 0.96, "Si": 0.02, "Hf": 0.01, "Dy": 0.01, "Po": 0.01}, "lowest_empty_state_shares": {"O": 0.44, "Si": 0.0, "Hf": 0.1, "Dy": 0.0, "Po": 0.46}, "threshold_shift_V": 0.905, "largest_force_left_eV_per_angstrom": 0.186, "dopants": {"Dy": {"effective_coordination_number": 5.66, "oxygen_bond_angstrom": 2.274, "share_of_its_oxygens_on_Si": 0.45, "share_of_its_oxygens_on_Hf": 0.45}, "Po": {"effective_coordination_number": 3.21, "oxygen_bond_angstrom": 2.047, "share_of_its_oxygens_on_Si": 0.15, "share_of_its_oxygens_on_Hf": 0.46}}, "Si_O_Si_bridges": 39, "oxygens_on_one_Si": 18, "O_O_bonds": 0}, "structure_from_the_learned_potentials": {"cell_angstrom": [10.5, 10.5, 29.0], "elements": "O O O Si O O Si Si O O O O O O Si O O Si Si O O O Si O O Si Si Si Si O O O Si Si O O O O O O O O O Si O Si O O O O O O Si Si Si O Si O Si O Si O O Si O Si Si O O O O O O O Hf O O O Hf O O O Hf O O O O Hf Hf Hf O Hf Hf Hf O Hf Hf O Hf O Hf Hf O O O Hf Hf O O O O O Hf O O O Hf O O O Hf Hf O Hf O Hf Hf O O O O O O O O O Hf O O O O O O O O Dy O Dy O O O Po Po Po Dy O O Dy O O Po O O O O O", "tags": "0010101110110011100001100000111101010111100011001100110001111111000011002121222112111212221121211121112122122111121222122221211111122211222212121111111111111111111111", "positions_angstrom": [[1.993, 1.491, 8.682], [4.124, 2.274, 7.285], [10.124, 0.343, 12.924], [9.264, 4.665, 5.761], [8.624, 9.782, 10.506], [5.684, 2.677, 5.254], [4.588, 9.655, 9.274], [2.235, 7.781, 16.632], [7.618, 1.333, 9.582], [8.797, 4.752, 7.315], [6.72, 1.0, 12.093], [0.989, 5.811, 9.606], [2.145, 7.383, 7.745], [10.11, 0.345, 8.437], [5.977, 4.42, 10.306], [7.91, 0.11, 14.621], [3.292, 3.474, 9.649], [0.971, 0.713, 7.674], [4.201, 2.12, 5.679], [4.209, 0.537, 5.317], [8.827, 8.846, 5.77], [9.534, 5.337, 11.235], [8.582, 0.071, 9.1], [0.707, 1.694, 6.392], [6.186, 9.282, 5.75], [2.077, 8.446, 6.512], [9.853, 7.606, 6.08], [4.667, 9.713, 6.138], [2.808, 3.339, 11.203], [1.831, 6.8, 17.929], [4.997, 5.677, 10.444], [6.592, 4.65, 8.824], [0.854, 7.152, 8.71], [8.721, 3.932, 11.128], [7.365, 2.613, 7.384], [3.801, 8.078, 16.485], [4.688, 10.034, 7.726], [3.029, 9.622, 9.639], [1.029, 6.256, 12.509], [0.844, 8.272, 9.872], [2.66, 1.898, 11.891], [10.065, 7.369, 7.706], [2.804, 2.816, 5.106], [7.881, 3.848, 8.302], [5.191, 0.346, 10.151], [3.587, 4.162, 13.835], [1.689, 9.894, 7.117], [1.978, 3.761, 7.383], [1.599, 7.228, 15.254], [3.18, 7.517, 11.115], [3.549, 8.567, 5.837], [7.71, 10.076, 7.774], [6.571, 10.23, 15.426], [0.657, 5.445, 11.171], [2.926, 2.761, 8.252], [8.186, 3.61, 5.087], [1.425, 3.113, 5.998], [5.255, 8.228, 9.692], [6.347, 1.386, 10.575], [1.92, 3.925, 14.068], [4.772, 7.216, 10.889], [1.341, 9.101, 17.029], [1.241, 3.902, 11.292], [2.172, 8.741, 10.666], [9.304, 6.249, 5.344], [7.235, 2.443, 5.762], [7.643, 9.903, 6.163], [7.726, 0.898, 5.471], [8.83, 3.511, 9.568], [1.632, 9.703, 11.816], [0.268, 4.088, 5.427], [0.856, 7.983, 5.529], [8.422, 4.846, 23.86], [9.248, 8.39, 20.186], [1.878, 3.093, 23.484], [7.608, 4.111, 16.765], [8.42, 1.346, 23.856], [0.406, 10.094, 22.099], [9.793, 8.343, 22.385], [4.188, 1.333, 20.223], [9.529, 1.358, 20.369], [0.404, 3.095, 22.097], [5.427, 8.341, 17.986], [9.689, 10.155, 18.264], [1.853, 0.764, 14.358], [3.129, 10.101, 21.901], [4.165, 10.111, 18.176], [1.878, 10.094, 23.486], [1.879, 6.592, 23.48], [7.129, 6.593, 23.488], [4.328, 2.805, 14.28], [3.257, 3.221, 19.671], [4.545, 8.346, 22.382], [5.556, 1.116, 18.327], [3.173, 8.346, 23.852], [8.342, 10.305, 19.751], [8.325, 6.426, 19.764], [4.46, 6.49, 18.265], [7.125, 3.093, 23.485], [1.717, 8.414, 19.909], [8.54, 3.095, 19.815], [0.825, 5.545, 14.502], [0.73, 1.345, 23.912], [6.681, 6.473, 14.623], [3.173, 4.843, 23.85], [9.792, 1.344, 22.385], [3.028, 10.035, 19.822], [5.981, 8.347, 23.913], [5.654, 3.093, 22.094], [7.232, 1.666, 19.314], [6.574, 9.772, 19.002], [0.533, 4.951, 16.354], [0.522, 4.867, 18.258], [3.131, 6.595, 21.896], [1.931, 3.117, 18.014], [5.657, 6.595, 22.098], [4.54, 1.343, 22.385], [0.732, 4.846, 23.91], [6.4, 8.824, 16.305], [8.38, 10.094, 21.901], [7.128, 10.094, 23.484], [9.79, 4.844, 22.385], [8.423, 8.344, 23.858], [8.313, 10.277, 12.58], [0.732, 8.341, 23.911], [3.129, 6.585, 19.723], [0.234, 8.387, 18.589], [1.932, 4.908, 19.728], [1.614, 0.82, 19.2], [6.204, 0.935, 16.495], [3.177, 9.075, 13.748], [8.379, 6.594, 21.902], [0.407, 6.593, 22.091], [5.98, 4.844, 23.909], [4.739, 3.007, 18.274], [9.896, 3.006, 18.269], [4.544, 4.844, 22.38], [5.979, 1.343, 23.911], [3.126, 3.089, 21.897], [3.171, 1.345, 23.86], [4.354, 4.833, 20.265], [8.376, 3.097, 21.9], [7.235, 4.644, 19.662], [5.659, 10.095, 22.092], [5.437, 9.986, 14.299], [3.958, 0.835, 13.443], [9.273, 5.271, 14.194], [5.931, 4.899, 17.98], [8.544, 8.389, 13.165], [9.17, 2.87, 12.214], [3.706, 4.279, 12.175], [1.177, 9.413, 13.786], [7.664, 6.614, 12.94], [8.204, 3.554, 14.924], [0.625, 2.256, 13.129], [7.187, 4.503, 11.421], [5.616, 2.844, 10.464], [4.736, 7.687, 14.473], [9.782, 6.602, 18.354], [5.628, 7.477, 12.258], [0.661, 1.514, 17.529], [4.307, 8.336, 20.194], [9.705, 4.829, 20.216], [9.935, 2.606, 15.185], [6.927, 7.02, 18.537], [3.907, 5.582, 14.502]]}, "structure_after_r2SCAN": {"cell_angstrom": [10.5, 10.5, 29.0], "elements": "O O O Si O O Si Si O O O O O O Si O O Si Si O O O Si O O Si Si Si Si O O O Si Si O O O O O O O O O Si O Si O O O O O O Si Si Si O Si O Si O Si O O Si O Si Si O O O O O O O Hf O O O Hf O O O Hf O O O O Hf Hf Hf O Hf Hf Hf O Hf Hf O Hf O Hf Hf O O O Hf Hf O O O O O Hf O O O Hf O O O Hf Hf O Hf O Hf Hf O O O O O O O O O Hf O O O O O O O O Dy O Dy O O O Po Po Po Dy O O Dy O O Po O O O O O", "tags": "0010101110110011100001100000111101010111100011001100110001111111000011002121222112111212221121211121112122122111121222122221211111122211222212121111111111111111111111", "positions_angstrom": [[1.993, 1.491, 8.682], [4.124, 2.274, 7.285], [10.235, 0.496, 12.874], [9.264, 4.665, 5.761], [8.656, 9.816, 10.498], [5.684, 2.677, 5.254], [4.574, 9.755, 9.278], [2.625, 8.186, 16.555], [7.627, 1.351, 9.581], [8.797, 4.752, 7.315], [6.66, 1.023, 12.061], [1.02, 5.796, 9.578], [2.145, 7.383, 7.745], [10.11, 0.345, 8.437], [6.016, 4.551, 10.285], [8.081, 0.478, 14.48], [3.336, 3.49, 9.627], [0.971, 0.713, 7.674], [4.201, 2.12, 5.679], [4.209, 0.537, 5.317], [8.827, 8.846, 5.77], [9.596, 5.433, 11.258], [8.586, 0.085, 9.079], [0.707, 1.694, 6.392], [6.186, 9.282, 5.75], [2.077, 8.446, 6.512], [9.853, 7.606, 6.08], [4.667, 9.713, 6.138], [2.859, 3.384, 11.171], [2.254, 7.211, 17.855], [5.014, 5.797, 10.37], [6.605, 4.697, 8.788], [0.854, 7.152, 8.71], [8.71, 4.076, 11.158], [7.365, 2.613, 7.384], [4.19, 8.469, 16.382], [4.688, 10.034, 7.726], [3.023, 9.653, 9.643], [1.156, 6.341, 12.445], [0.872, 8.247, 9.887], [2.752, 1.968, 11.901], [10.065, 7.369, 7.706], [2.804, 2.816, 5.106], [7.881, 3.848, 8.302], [5.116, 0.532, 10.075], [3.636, 4.278, 13.746], [1.689, 9.894, 7.117], [1.978, 3.761, 7.383], [1.982, 7.603, 15.189], [3.261, 7.61, 11.176], [3.549, 8.567, 5.837], [7.71, 10.076, 7.774], [6.831, 10.558, 15.382], [0.714, 5.494, 11.152], [2.926, 2.761, 8.252], [8.186, 3.61, 5.087], [1.425, 3.113, 5.998], [5.32, 8.384, 9.743], [6.337, 1.466, 10.543], [2.013, 3.988, 14.023], [4.844, 7.319, 10.877], [1.726, 9.506, 16.912], [1.285, 3.942, 11.293], [2.188, 8.764, 10.675], [9.304, 6.249, 5.344], [7.235, 2.443, 5.762], [7.643, 9.903, 6.163], [7.726, 0.898, 5.471], [8.792, 3.568, 9.62], [1.555, 9.7, 11.787], [0.268, 4.088, 5.427], [0.856, 7.983, 5.529], [8.886, 5.308, 23.78], [9.713, 8.859, 20.121], [2.342, 3.555, 23.404], [8.054, 4.473, 16.929], [8.884, 1.809, 23.776], [0.87, 10.556, 22.019], [10.256, 8.805, 22.306], [4.603, 1.78, 20.132], [9.962, 1.82, 20.292], [0.868, 3.557, 22.017], [5.859, 8.786, 17.94], [10.059, 10.591, 18.148], [1.981, 1.028, 14.357], [3.593, 10.563, 21.821], [4.577, 10.54, 18.087], [2.342, 10.556, 23.406], [2.342, 7.055, 23.4], [7.593, 7.056, 23.408], [4.508, 3.054, 14.268], [3.734, 3.684, 19.605], [5.008, 8.808, 22.303], [5.975, 1.556, 18.233], [3.636, 8.808, 23.772], [8.766, 10.778, 19.662], [8.797, 6.892, 19.707], [4.874, 6.95, 18.186], [7.589, 3.555, 23.405], [2.174, 8.825, 19.823], [8.987, 3.547, 19.704], [1.311, 5.825, 14.463], [1.194, 1.807, 23.832], [6.682, 6.702, 14.693], [3.637, 5.305, 23.771], [10.256, 1.806, 22.305], [3.467, 10.475, 19.743], [6.445, 8.81, 23.833], [6.118, 3.555, 22.015], [7.698, 2.126, 19.155], [6.96, 10.26, 18.994], [0.971, 5.262, 16.316], [0.974, 5.311, 18.22], [3.595, 7.058, 21.817], [2.39, 3.469, 18.018], [6.121, 7.058, 22.018], [5.004, 1.805, 22.305], [1.195, 5.309, 23.83], [6.936, 9.268, 16.384], [8.844, 10.556, 21.822], [7.592, 10.556, 23.405], [10.254, 5.306, 22.305], [8.887, 8.806, 23.778], [8.403, 10.45, 12.51], [1.196, 8.803, 23.831], [3.56, 7.049, 19.646], [0.663, 8.867, 18.516], [2.406, 5.351, 19.668], [1.954, 1.076, 19.079], [6.498, 1.351, 16.374], [3.326, 9.419, 13.596], [8.843, 7.056, 21.822], [0.871, 7.056, 22.011], [6.444, 5.306, 23.83], [5.194, 3.463, 18.223], [10.372, 3.422, 18.206], [5.007, 5.306, 22.301], [6.442, 1.806, 23.831], [3.59, 3.552, 21.818], [3.635, 1.808, 23.781], [4.844, 5.305, 20.176], [8.84, 3.56, 21.821], [7.705, 5.127, 19.713], [6.123, 10.557, 22.012], [5.607, 10.148, 14.398], [4.181, 1.042, 13.438], [9.543, 5.539, 14.296], [6.36, 5.366, 18.071], [8.527, 8.587, 13.202], [9.122, 3.04, 12.292], [3.764, 4.367, 12.097], [1.301, 9.702, 13.769], [7.778, 6.76, 13.07], [8.516, 3.873, 15.073], [0.654, 2.433, 13.12], [7.212, 4.755, 11.403], [5.714, 2.974, 10.515], [4.73, 7.902, 14.285], [10.234, 7.068, 18.277], [5.736, 7.521, 12.233], [1.109, 1.939, 17.44], [4.757, 8.786, 20.123], [10.187, 5.277, 20.116], [10.172, 2.813, 15.25], [7.348, 7.484, 18.566], [3.652, 5.8, 14.328]]}, "notes_on_the_results": {"known_limit": "Where our DFT code holds a lanthanide's 4f shell in the core, it uses pslibrary's PAW files with an added f projector. That projector was set by agreement with VASP, so a repeat in VASP isn't wholly independent. "}, "run_times": ["melt and quench of 2 cells with the learned potential PET-MAD, 64 runs (166 atoms): 2,064 to 7,037 s each on 4 vCPUs (AMD EPYC, Intel Xeon).", "r²SCAN relaxation in our DFT code, 128 runs (166 atoms): 518 to 2,985 s each on 16 vCPUs (AMD EPYC, Intel Xeon).", "HSE06 single point in our DFT code, 4 runs (166 atoms): 875 to 1,582 s each on 16 vCPUs (AMD EPYC, Intel Xeon)."]}